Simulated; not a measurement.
{"formula": "ZrPtSi2", "space_group": "Cmcm", "property": "orbital make-up of the electronic states", "method": {"name": "r²SCAN, with Löwdin's projections of the states", "program": "our DFT code", "known_error": "In our tests on 61 crystals, our DFT code and VASP agreed within 0.05 eV on a centre and 1 point on a share nine times in ten, but another choice of orbitals often changes a share by 10 to 60% of itself, and typically moves a centre by 0.1 eV, or by 0.3 for an early metal's d and 0.7 for a metal's p."}, "notes": ["Our DFT code projects the states on free atoms' orbitals, made orthogonal by Löwdin's method, and our own script averages over energy, so counts and shares are approximate.", "A shell's centre is the mean energy of the middle 80% of its filled states, over all its element's atoms, and its marks are the means around their 10% and 90% points. Its count includes its share of the bonds, so a formally empty shell has one too.", "Energies are from the Fermi level, and states are counted down to −12 eV, or −17 for Zr 4d and Si 3p. A shell may have gaps between its marks, so its centre is a mean and needn't be a level. Weight in a distant band can pull a mark far out, and the centre too.", "Densities of states are of both spins, and are converged to about 5%, except beside narrow peaks and in dips. Those at the Fermi level are averaged over about 0.1 eV, so beside a steep edge they take in its tail.", "The rest of the states lies in shells that aren't named, such as most elements' outer s, or in no orbital, as between the atoms. Most metals' empty p shells aren't projected on, so their neighbours' counts and shares take in part of that weight.", "These states are calculated without spin–orbit coupling, which would split Pt 5d."], "values": {"filled_shells": {"Zr 4d": {"electrons_per_atom": 3.2, "centre_eV": -2.69, "lower_mark_eV": -7.3, "upper_mark_eV": -0.6}, "Pt 5d": {"electrons_per_atom": 8.9, "centre_eV": -5.2, "lower_mark_eV": -7.3, "upper_mark_eV": -2.9}, "Si 3p": {"electrons_per_atom": 2.9, "centre_eV": -4.89, "lower_mark_eV": -9.2, "upper_mark_eV": -1.5}}, "states_at_the_fermi_level_per_eV_per_atom": 0.16, "mean_states_per_eV_per_atom_in_ranges_from_the_fermi_level": {"−1.5 to 0 eV": 0.35, "−0.3 to 0 eV": 0.14, "0 to 0.3 eV": 0.25, "0 to 1.5 eV": 0.41}, "shares_at_the_fermi_level_percent": {"Zr 4d": 60, "Si 3p": 17, "Pt 5d": 7, "the rest": 15}, "states_at_the_fermi_level_per_eV_per_atom_of_its_element": {"Zr 4d": 0.38, "Pt 5d": 0.046, "Si 3p": 0.054}}, "structure": {"cell": {"a": 3.758, "b": 17.844, "c": 3.918}, "sites": [["Zr", "4c", 0, 0.0812, 0.25], ["Pt", "4c", 0, 0.3322, 0.25], ["Si", "4c", 0, 0.464, 0.25], ["Si", "4c", 0, 0.7473, 0.25]], "relaxed_in": "r²SCAN", "starting_structure": "a calculated one from the Alexandria database"}, "ground_state": {"method": "r²SCAN", "program": "our DFT code", "energy_above_hull_meV_per_atom": 42, "magnetic_order": "none"}, "notes_on_the_results": {"notes": ["Within 1.5 eV of the Fermi level the density of states, per eV and atom and averaged over about 0.1 eV, is highest (0.58) at the upper end of that range. Within 1.5 eV of the Fermi level it is lowest (0.13) at −0.10 eV."]}, "run_times": {"this_property": ["Our DFT code, r²SCAN single point with density of states (8 atoms, 900 k-points, 5,508-point k-mesh for the density of states): 31 s on 16 vCPUs (AMD EPYC)."]}}